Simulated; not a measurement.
{"formula": "K2Cd(SeO3)2", "space_group": "R-3m", "property": "point defect", "of": {"defect": "interstitial H"}, "method": {"name": "r²SCAN supercell at one k-point, searched from several starting structures in PBEsol, corrected for its size, and set against HSE06's band edges", "program": "VASP 6.6.1, with our DFT code for the band edges and the permittivity, and pydefect 0.10.1 for the correction"}, "notes": ["Charges from +1 to −1 were calculated, in a supercell of 66 atoms whose images lie 10.7 Å apart. There, at one mean-value k-point, away from Γ, VASP relaxed ten defect structures with PBEsol, and then, with r²SCAN, the best at each charge that the defect held. A relaxation stops, often at its first step in the second functional, once it is predicted to gain under 4 meV more in the first or 8 meV in the second, and that gain is counted. One that runs out of steps may have up to 50 meV left. The size correction (after Kumagai and Oba) uses a static permittivity of 5.0 to 10.4 by axis.", "Only its likeliest places were calculated, so a lower one may have been missed. Only the nearest neighbours are listed, so longer bonds may be left out. HSE06 often makes so wide a gap too narrow, by a few tenths of an eV or, in the widest, by over 2 eV, so levels may lie further from one edge or both than is given, and one just inside the true gap may be missed. The edges' error also passes into the formation energies of charged states, and of those with a shallow or localised carrier.", "The remaining notes are on the crystal's structure and ground state.", "The gap in r²SCAN is typically 20 to 30% too narrow, by our tests."], "values": {"host_band_gap_eV": 5.47, "stable_charges": [1, -1], "further_charges_may_be_stable": true, "transition_levels": [{"charges": "+1/-1", "above_valence_band_eV": 3.38, "below_conduction_band_eV": 2.09}], "formation_energy_with_fermi_level_at_valence_band_top_eV": {"+1": -1.4, "0": 2.04, "-1": 5.35}, "formation_energy_with_fermi_level_in_mid_gap_eV": 1.34, "growth_for_these_energies": {"favours_the_defect": "most", "chemical_potentials_from_elements_at_0_K_eV": {"H": -0.84}, "in_equilibrium_with": ["solid K₂SeO₃ (structure by analogy)", "solid CdSe from the Materials Project", "solid H₂O from the Materials Project"]}, "capture_of_a_carrier": {"charge_before": -1, "captures": "hole", "zero_phonon_line_eV": 3.31, "relaxation_energy_eV": 1.16, "mean_phonon_energy_meV": 59, "huang_rhys_factor": null, "classical_barrier_to_nonradiative_capture_eV": 1.0, "emission_peak_if_radiative_eV": 2.16, "emission_width_at_300_K_eV": 0.68}}, "structure": {"cell": {"a": 5.699, "c": 18.914}, "sites": [["K", "6c", 0, 0, 0.196], ["Cd", "3a", 0, 0, 0], ["Se", "6c", 0, 0, 0.3762], ["O", "18h", 0.1561, 0.8439, 0.5861]], "relaxed_in": "r²SCAN", "starting_structure": "a measured one from the Crystallography Open Database"}, "ground_state": {"method": "r²SCAN", "program": "our DFT code", "energy_above_hull_meV_per_atom": 0, "magnetic_order": "none"}, "notes_on_the_results": {"notes": ["Aligned by the mean electrostatic potential, HSE06's valence-band top lies 0.63 eV below r²SCAN's, and its conduction-band bottom 0.37 eV above r²SCAN's, whose gap is 4.46 eV with the supercell's settings. Unless it is said below, a deep level stays put while those edges move, so its depth changes by that edge's shift.", "The level (+1/−1) takes more than one electron at once, but there the charge 0 lies 0.06 eV higher, so near that a negative U isn't shown.", "At a charge of +1, it has 1 O at 1.10 Å, and one O atom has moved 0.8 Å towards it. At a charge of −1, it has 1 O at 0.97 Å, and one Se atom has moved 0.7 Å away from it.", "From H₂ gas at 1000 K and 1 bar, whatever else that would form, H⁺ costs −1.53 eV with the Fermi level at the valence-band top.", "At a charge of −1 the defect can capture a hole from the valence-band top, which frees 3.31 eV. The atoms then move, by 6.2 amu^½ Å in mass-weighted distance, and give 1.16 eV to phonons, so the emission peaks at 2.16 eV. Of that relaxation, 0.40 eV is the correction for the cell's size, mostly for the ions' polarisation beyond it. The motion and its forces are only those within the cell. By the forces that set off that motion, the phonons' mean energy is 59 meV, and so the Huang–Rhys factor is 20. That makes the band 0.62 eV wide at half its height in the cold, and 0.68 eV at 300 K. The two states' parabolas cross 1.0 eV up, which is the classical barrier to capture without light. Any error in HSE06's gap passes into these energies. This capture is at the level (0/−1), 3.31 eV above the valence-band top and 2.16 eV below the conduction-band bottom. That isn't among the levels above, since the state at a charge of 0 misses being stable by 0.06 eV where it comes nearest. In that state, with one unpaired electron and 66% of the atoms' spin on one Se and one O, it has 1 O at 0.98 Å. Stiff modes rule the phonons' mean energy, and far softer ones the atoms' motion, so that Huang–Rhys factor can't be trusted. The hole is taken from its band's edge, though by this method it first traps itself in this crystal, by 0.87 eV, which would lower the zero-phonon line by as much. In our tests in GaN, this method's emission peaks were 0.15 to 0.9 eV too low.", "In r²SCAN the lowest state at a charge of −1 came from the proton's own structure, and lies 0.72 eV below the best from the other starting structures.", "H is bonded at −1 as it is at +1, so it isn't a hydride there, and the two electrons are on the host.", "H₂ and O₂ are taken as no richer than at 1000 K and 1 bar, and all else is at 0 K. Steam and hydrogen's other gaseous compounds are counted only as solids at 0 K, so in a crystal that hydrogen reduces easily the true formation energy is higher. With the Fermi level less than 1.40 eV above the valence-band top, or less than 0.12 eV below the conduction-band bottom, its energy is below zero, so it would form until it had pushed the Fermi level back."], "on_the_method": {"known_error": "This sort of defect wasn't checked systematically, but donors' levels deeper than 0.1 eV were 0.4 eV from measured ones on average, and anion vacancies' 0.6 eV; formation energies were 0.5 eV off for Schottky and Frenkel pairs, nearly all in halides, and a like calculation of neutral oxygen vacancies was 0.8 eV off."}}, "run_times": {"this_property": ["Our DFT code, r²SCAN single point (11 atoms, 4×4×4 k-mesh): 6 s on 4 vCPUs (Intel Xeon).", "Our DFT code, HSE06 single point with band energies (11 atoms, 36 k-points, bands at 3 k-points): 32 s on 16 vCPUs (Intel Xeon).", "Our DFT code, r²SCAN single point with band energies (11 atoms, 100 k-points, bands at 4 k-points): 9 s on 4 vCPUs (Intel Xeon).", "Our DFT code, r²SCAN DFPT Γ-point phonons, permittivity and Born charges with their ground state (11 atoms, 4×4×4 k-mesh, further k-points of its own for the field's response): 27 s on 16 vCPUs (Intel Xeon).", "pydefect, finite-size charge corrections, 12 runs: 2 to 3 s each on 4 vCPUs (Intel Xeon), summing to 25 s.", "Its runs, timed or not, include those on the perfect crystal, and any on an element, but not those behind its hull of competing phases."]}}